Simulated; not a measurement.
{"material": "Sr on CdZnTe₂(110)", "family": "semiconductors under one contact", "design": {"semiconductor": "CdZnTe2", "face": "(110)", "contact": "Sr"}, "name": "Sr on CdZnTe₂(110)", "semiconductor": "CdZnTe2", "semiconductor_face": "(110)", "contact": "Sr", "contact_structure": "fcc", "contact_space_group": "Fm-3m", "spin": "none, so any magnetic order is left out", "terminating_element": null, "segregated_element": null, "method": "Periodic cells of alternating semiconductor and contact, each with two interfaces and its own orientation of the contact, which takes the strain. The learned potential PET-MAD chose each cell's endings and arrangement. Our DFT code then relaxed all but the semiconductor's middle in r²SCAN (PAW, 480 eV). A barrier joins r²SCAN's Fermi level to the bulk's HSE06 band edges through the electrostatic potential in that middle, with spin–orbit coupling in the valence edge. It and the interface energy are means of the cell's two interfaces. The interface energy is against the bulk semiconductor and the strained contact, whose strain energy is the learned potential's, at the chemical potentials given, which are in the middle of any range that is left free, and against the pure element for any added atoms. That with no reservoir has each cell at the potentials that favour it least, of those that the two crystals allow with the difference between the two mixed elements held as given. A relaxation has settled once its forces are under 0.12 eV/Å and the next step promises under 0.03 eV, or once they are under 0.35 eV/Å and two steps have gained under 0.03 eV.", "check_against_measurements": {"summary": "The calculated electron barriers were compared with 84 published values, for cleanly laid metals and a few silicides on 16 semiconductors, and their difference between two semiconductors under one contact was 0.42 eV off (root mean square), or 0.38 eV without two partly finished cases. Diamond, SiC, GaN and ZnO were then set aside, as their barriers had been 0.6 to 1.2 eV off in separate checks of changing the contact, and on the other eleven it was 0.30 eV off, against 0.58 eV for predicting none, with barriers that were 0.16 eV too low on average, and nearly 0.4 eV on ZnS, ZnTe and CdTe. The difference between two contacts on one III–V crystal was worse than predicting none, and so was that between two nitrides or other such compounds on Si or Ge. On Ge, counting a later comparison, six of the seven contacts that were calculated under 0.35 eV measure 0.49 to 0.60. The ordered alloys, InAs, GaSb, AlSb, AlP, BP, BAs, BeTe, CdSe, the polar faces of CdS, compound contacts on any of these but Si and Ge, hole barriers, interface energies and the effect of changing the face are unchecked.", "properties": {"electron barrier": {"bar": "missed, with an error in a change of 0.42 eV, against a bar of 0.40 and 1.50 for predicting no change, once two partly finished cases are counted", "least_change_taken_as_resolved": "0.45 eV"}}, "failed": {"a barrier's change between two contacts on one III–V crystal": "an error in a change of 0.22 eV, against a bar of 0.40 and 0.17 for predicting no change", "a barrier's change between two nitrides or other such compounds on Si or Ge": "an error in a change of 0.36 eV, against a bar of 0.40 and 0.26 for predicting no change"}}, "notes": ["every interface is clean and at 0 K; the search lets the outer 3 to 4 Å of each crystal mix, which for a reactive metal can take up most or all of the contact, as that may be only 11 Å thick", "the search is short and can miss the lowest arrangement, and the barriers have no image lowering or band bending", "the k-mesh is shifted to leave out the zone's centre, so states at a band's very edge aren't sampled; a negative barrier means that the Fermi level lies in the band, and its size is rough", "VASP supplied the band edges' small steps from the k-mesh to the true extrema, and the spin–orbit shift", "the two mixed elements' chemical potentials differ as the energies of formation of CdTe and ZnTe do, or as nearly as the contact allows", "CdZnTe₂ is an ordered crystal, which stands for the alloy with equal parts", "a parent compound's calculated gap is 0.2 to 0.4 eV too narrow, so this crystal's is probably narrower than the real alloy's"], "caution": "Some of these results are doubtful; see the notes after them.", "electron_barrier_eV": -0.0, "hole_barrier_eV": 1.48, "hse06_band_gap_eV": 1.48, "interface_energy_J_per_m2": -3.54, "interface_energy_with_no_reservoir_J_per_m2": -3.2, "values_are": "means over the cells", "cells_without_a_result": 0, "barrier_standard_error_eV": 0.19, "barrier_standard_error_is": "from these cells' scatter", "chemical_potentials_against_the_elements_eV": {"Cd": -0.56, "Zn": -0.56, "Te": -0.56, "Sr": 0.0}, "cells": [{"contact_face": "(110)", "contact_strains_percent": [4.5, 3.6], "area_angstrom2": 85.5, "formula": "Cd18Sr21Te45Zn18", "electron_barrier_eV": -0.28, "hole_barrier_eV": 1.76, "interface_energy_J_per_m2": -3.68, "rough_electron_barriers_at_the_semiconductors_upper_and_lower_faces_from_the_field_in_its_middle_eV": [-0.5, -0.06], "depth_of_the_deepest_atom_whose_bonding_differs_from_the_bulks_angstrom": 4.4, "k_mesh": [4, 2, 1], "largest_force_eV_per_angstrom": 0.065, "relaxation_settled": true, "thickest_mixed_layer_angstrom": 8.8, "contact_atoms": 21, "contact_atoms_over_3.6_angstrom_from_the_semiconductors": 0, "structure_from_the_learned_potential": {"lattice_angstrom": [[4.468, 6.376, 0.0], [-8.936, 6.376, 0.0], [4.038, -1.812, 40.978]], "species": ["Te", "Zn", "Te", "Sr", "Te", "Te", "Te", "Sr", "Sr", "Zn", "Cd", "Sr", "Zn", "Sr", "Te", "Te", "Sr", "Te", "Te", "Cd", "Te", "Cd", "Zn", "Te", "Zn", "Te", "Zn", "Te", "Te", "Cd", "Te", "Cd", "Te", "Cd", "Zn", "Te", "Zn", "Te", "Zn", "Te", "Te", "Cd", "Te", "Cd", "Te", "Cd", "Zn", "Te", "Zn", "Te", "Zn", "Te", "Te", "Cd", "Te", "Cd", "Te", "Cd", "Zn", "Te", "Zn", "Te", "Zn", "Te", "Te", "Cd", "Te", "Cd", "Te", "Cd", "Zn", "Zn", "Te", "Zn", "Te", "Te", "Sr", "Cd", "Sr", "Te", "Cd", "Sr", "Te", "Cd", "Te", "Sr", "Sr", "Te", "Sr", "Te", "Te", "Te", "Sr", "Sr", "Sr", "Te", "Sr", "Sr", "Sr", "Sr", "Sr", "Sr"], "cartesian_positions_angstrom": [[-0.744, 1.619, -18.485], [-2.2, 5.144, -19.459], [-4.011, 10.512, -17.647], [-4.796, 12.692, -15.242], [-0.393, 8.511, -16.279], [-5.7, 6.584, -15.342], [1.312, 4.566, -15.682], [-3.409, 8.824, -14.919], [-1.798, 3.791, -16.37], [-6.787, 6.953, -12.787], [-5.879, 9.511, -12.553], [-4.604, 4.121, -13.166], [-3.894, 11.392, -12.429], [0.42, 6.227, -12.971], [-2.082, 8.067, -12.21], [-1.786, 2.3, -13.292], [0.233, 1.667, -10.567], [-4.747, 11.173, -9.868], [-4.717, 5.236, -10.126], [-2.327, 9.682, -9.83], [0.176, 4.865, -10.023], [-2.392, 3.945, -9.511], [-4.555, 6.496, -7.714], [-2.208, 7.8, -7.786], [-8.767, 6.402, -7.689], [-6.701, 8.002, -7.951], [0.071, 6.365, -7.811], [2.28, 7.927, -7.954], [-4.468, 4.912, -5.585], [-2.234, 9.564, -5.585], [-4.468, 11.288, -5.585], [2.234, 3.188, -5.585], [0.0, 4.912, -5.585], [-2.234, 3.188, -5.585], [-4.468, 6.376, -3.351], [-2.234, 7.841, -3.351], [-8.936, 6.376, -3.351], [-6.702, 7.841, -3.351], [0.0, 6.376, -3.351], [2.234, 7.841, -3.351], [-4.468, 4.912, -1.117], [-2.234, 9.564, -1.117], [-4.468, 11.288, -1.117], [2.234, 3.188, -1.117], [0.0, 4.912, -1.117], [-2.234, 3.188, -1.117], [-4.468, 6.376, 1.117], [-2.234, 7.841, 1.117], [-8.936, 6.376, 1.117], [-6.702, 7.841, 1.117], [0.0, 6.376, 1.117], [2.234, 7.841, 1.117], [-4.468, 4.912, 3.351], [-2.234, 9.564, 3.351], [-4.468, 11.288, 3.351], [2.234, 3.188, 3.351], [0.0, 4.912, 3.351], [-2.234, 3.188, 3.351], [-4.468, 6.376, 5.585], [-2.234, 7.841, 5.585], [-8.936, 6.376, 5.585], [-6.702, 7.841, 5.585], [0.0, 6.376, 5.585], [2.234, 7.841, 5.585], [-4.513, 4.973, 8.054], [-2.242, 9.544, 7.789], [-4.391, 11.32, 7.805], [2.362, 3.18, 7.766], [-0.001, 4.767, 7.67], [-2.295, 3.156, 7.824], [0.049, 6.642, 9.378], [-4.754, 6.783, 10.037], [-2.142, 1.293, 9.997], [-4.442, 11.909, 10.452], [-2.172, 7.777, 10.153], [-6.472, 8.678, 10.414], [-4.499, 9.458, 13.007], [-7.861, 6.788, 12.521], [0.074, 9.581, 11.464], [-4.754, 6.094, 12.703], [-1.329, 2.137, 12.78], [-1.55, 5.766, 13.234], [1.746, 5.557, 13.628], [0.07, -0.598, 15.025], [-1.432, 8.762, 14.403], [-5.65, 5.335, 15.739], [0.734, 2.984, 15.156], [-2.353, 4.743, 16.326], [1.417, 7.971, 15.832], [-0.318, 1.294, 17.603], [-5.39, 8.51, 16.508], [-2.49, 10.705, 18.788], [-0.733, 4.118, 19.161], [-2.405, 7.792, 17.399], [-5.665, 11.169, 18.484], [0.444, 7.159, 18.947], [0.048, 10.106, 20.496], [-6.66, 7.424, 19.499], [1.38, 6.14, 21.99], [-4.002, 10.919, 22.534], [-1.147, 3.008, 22.979], [-2.59, 6.818, 23.213]]}, "structure_relaxed_in_r2scan": {"lattice_angstrom": [[4.468, 6.376, 0.0], [-8.936, 6.376, 0.0], [4.028, -1.873, 41.001]], "species": ["Te", "Zn", "Te", "Sr", "Te", "Te", "Te", "Sr", "Sr", "Zn", "Cd", "Sr", "Zn", "Sr", "Te", "Te", "Sr", "Te", "Te", "Cd", "Te", "Cd", "Zn", "Te", "Zn", "Te", "Zn", "Te", "Te", "Cd", "Te", "Cd", "Te", "Cd", "Zn", "Te", "Zn", "Te", "Zn", "Te", "Te", "Cd", "Te", "Cd", "Te", "Cd", "Zn", "Te", "Zn", "Te", "Zn", "Te", "Te", "Cd", "Te", "Cd", "Te", "Cd", "Zn", "Te", "Zn", "Te", "Zn", "Te", "Te", "Cd", "Te", "Cd", "Te", "Cd", "Zn", "Zn", "Te", "Zn", "Te", "Te", "Sr", "Cd", "Sr", "Te", "Cd", "Sr", "Te", "Cd", "Te", "Sr", "Sr", "Te", "Sr", "Te", "Te", "Te", "Sr", "Sr", "Sr", "Te", "Sr", "Sr", "Sr", "Sr", "Sr", "Sr"], "cartesian_positions_angstrom": [[-0.773, 1.47, -18.321], [-2.201, 5.217, -19.47], [-3.979, 10.502, -17.606], [-4.799, 12.747, -15.286], [-0.362, 8.546, -16.12], [-5.721, 6.596, -15.38], [1.342, 4.514, -15.666], [-3.439, 8.818, -14.931], [-1.772, 3.807, -16.395], [-6.846, 7.006, -12.883], [-5.764, 9.43, -12.516], [-4.666, 4.116, -13.207], [-3.9, 11.397, -12.499], [0.428, 6.296, -13.066], [-2.138, 8.03, -12.189], [-1.777, 2.379, -13.219], [0.283, 1.667, -10.622], [-4.747, 11.184, -9.851], [-4.72, 5.191, -10.103], [-2.363, 9.662, -9.876], [0.172, 4.894, -10.033], [-2.372, 3.893, -9.618], [-4.559, 6.489, -7.746], [-2.218, 7.807, -7.776], [-8.763, 6.374, -7.729], [-6.697, 7.998, -7.922], [0.062, 6.369, -7.852], [2.276, 7.93, -7.938], [-4.468, 4.912, -5.585], [-2.234, 9.564, -5.585], [-4.468, 11.288, -5.585], [2.234, 3.188, -5.585], [0.0, 4.912, -5.585], [-2.234, 3.188, -5.585], [-4.468, 6.376, -3.351], [-2.234, 7.841, -3.351], [-8.936, 6.376, -3.351], [-6.702, 7.841, -3.351], [0.0, 6.376, -3.351], [2.234, 7.841, -3.351], [-4.468, 4.912, -1.117], [-2.234, 9.564, -1.117], [-4.468, 11.288, -1.117], [2.234, 3.188, -1.117], [0.0, 4.912, -1.117], [-2.234, 3.188, -1.117], [-4.468, 6.376, 1.117], [-2.234, 7.841, 1.117], [-8.936, 6.376, 1.117], [-6.702, 7.841, 1.117], [0.0, 6.376, 1.117], [2.234, 7.841, 1.117], [-4.468, 4.912, 3.351], [-2.234, 9.564, 3.351], [-4.468, 11.288, 3.351], [2.234, 3.188, 3.351], [0.0, 4.912, 3.351], [-2.234, 3.188, 3.351], [-4.468, 6.376, 5.585], [-2.234, 7.841, 5.585], [-8.936, 6.376, 5.585], [-6.702, 7.841, 5.585], [0.0, 6.376, 5.585], [2.234, 7.841, 5.585], [-4.49, 4.989, 7.969], [-2.227, 9.57, 7.8], [-4.376, 11.343, 7.796], [2.384, 3.212, 7.774], [-0.006, 4.771, 7.655], [-2.314, 3.147, 7.871], [0.069, 6.67, 9.359], [-4.704, 6.732, 10.029], [-2.126, 1.303, 10.0], [-4.331, 11.879, 10.508], [-2.164, 7.792, 10.117], [-6.476, 8.564, 10.341], [-4.501, 9.408, 13.032], [-7.895, 6.854, 12.618], [0.084, 9.394, 11.73], [-4.778, 6.022, 12.659], [-1.3, 2.18, 12.798], [-1.626, 5.719, 13.389], [1.704, 5.662, 13.559], [-0.012, -0.698, 15.031], [-1.524, 8.717, 14.533], [-5.729, 5.357, 15.787], [0.755, 3.054, 15.182], [-2.423, 4.724, 16.427], [1.367, 7.984, 15.873], [-0.312, 1.154, 17.445], [-5.401, 8.578, 16.514], [-2.436, 10.704, 18.785], [-0.702, 4.007, 19.19], [-2.5, 7.718, 17.64], [-5.644, 11.134, 18.696], [0.452, 7.13, 18.923], [0.052, 10.088, 20.55], [-6.705, 7.386, 19.654], [1.417, 6.182, 21.93], [-4.104, 10.9, 22.632], [-1.084, 2.925, 22.992], [-2.62, 6.827, 23.023]]}}, {"contact_face": "(110)", "contact_strains_percent": [4.5, 3.6], "area_angstrom2": 57.0, "formula": "Cd13Sr16Te29Zn12", "electron_barrier_eV": -0.08, "hole_barrier_eV": 1.56, "interface_energy_J_per_m2": -3.48, "rough_electron_barriers_at_the_semiconductors_upper_and_lower_faces_from_the_field_in_its_middle_eV": [0.04, -0.2], "depth_of_the_deepest_atom_whose_bonding_differs_from_the_bulks_angstrom": 4.4, "k_mesh": [4, 4, 1], "largest_force_eV_per_angstrom": 0.075, "relaxation_settled": true, "thickest_mixed_layer_angstrom": 7.3, "contact_atoms": 16, "contact_atoms_over_3.6_angstrom_from_the_semiconductors": 0, "structure_from_the_learned_potential": {"lattice_angstrom": [[4.468, 6.376, 0.0], [-4.468, 6.376, 0.0], [0.257, 5.547, 41.877]], "species": ["Cd", "Te", "Sr", "Sr", "Te", "Te", "Zn", "Sr", "Sr", "Te", "Cd", "Sr", "Te", "Te", "Cd", "Zn", "Te", "Zn", "Te", "Te", "Cd", "Te", "Cd", "Zn", "Te", "Zn", "Te", "Te", "Cd", "Te", "Cd", "Zn", "Te", "Zn", "Te", "Te", "Cd", "Te", "Cd", "Zn", "Te", "Zn", "Te", "Te", "Cd", "Te", "Cd", "Zn", "Zn", "Te", "Te", "Te", "Te", "Sr", "Sr", "Zn", "Sr", "Te", "Te", "Cd", "Cd", "Sr", "Sr", "Sr", "Sr", "Te", "Sr", "Sr", "Sr", "Sr"], "cartesian_positions_angstrom": [[1.96, 8.42, -17.638], [-2.573, 8.435, -17.838], [-0.429, 8.415, -15.334], [-0.119, 2.037, -15.16], [-0.145, 11.598, -15.165], [-0.208, 5.224, -15.164], [1.77, 8.373, -13.356], [2.091, 5.291, -12.741], [-2.385, 5.112, -12.653], [-2.301, 8.39, -12.56], [-0.783, 1.891, -11.54], [0.392, 8.272, -10.504], [-0.145, 11.45, -10.152], [-0.241, 5.082, -10.108], [1.952, 3.494, -9.68], [-4.538, 6.368, -7.778], [-2.223, 7.822, -7.851], [0.138, 6.396, -7.705], [2.281, 7.96, -7.912], [0.0, 11.288, -5.585], [2.234, 3.188, -5.585], [0.0, 4.912, -5.585], [2.234, 9.564, -5.585], [-4.468, 6.376, -3.351], [-2.234, 7.841, -3.351], [0.0, 6.376, -3.351], [2.234, 7.841, -3.351], [0.0, 11.288, -1.117], [2.234, 3.188, -1.117], [0.0, 4.912, -1.117], [2.234, 9.564, -1.117], [-4.468, 6.376, 1.117], [-2.234, 7.841, 1.117], [0.0, 6.376, 1.117], [2.234, 7.841, 1.117], [0.0, 11.288, 3.351], [2.234, 3.188, 3.351], [0.0, 4.912, 3.351], [2.234, 9.564, 3.351], [-4.468, 6.376, 5.585], [-2.234, 7.841, 5.585], [0.0, 6.376, 5.585], [2.234, 7.841, 5.585], [0.024, 11.241, 7.787], [2.24, 3.181, 7.802], [-0.018, 4.866, 7.784], [2.24, 9.496, 7.846], [-0.066, 6.288, 9.962], [-4.387, 6.278, 9.973], [2.238, 7.797, 10.102], [-2.231, 7.95, 10.109], [-0.14, 5.227, 12.447], [0.18, 11.604, 12.466], [0.049, 8.437, 12.538], [-0.06, 2.06, 12.537], [-2.194, 5.558, 14.333], [2.244, 5.168, 14.63], [-2.247, 8.387, 14.863], [2.229, 8.377, 15.072], [0.814, 10.942, 16.581], [-0.772, 4.557, 16.594], [0.101, 1.314, 17.218], [-0.124, 7.691, 17.206], [-2.244, 4.506, 19.729], [2.223, 4.399, 19.132], [2.215, 7.601, 19.533], [-0.184, 7.676, 21.732], [0.112, 1.282, 21.761], [-2.145, 4.397, 24.3], [2.307, 4.437, 24.222]]}, "structure_relaxed_in_r2scan": {"lattice_angstrom": [[4.468, 6.376, 0.0], [-4.468, 6.376, 0.0], [0.255, 5.565, 41.888]], "species": ["Cd", "Te", "Sr", "Sr", "Te", "Te", "Zn", "Sr", "Sr", "Te", "Cd", "Sr", "Te", "Te", "Cd", "Zn", "Te", "Zn", "Te", "Te", "Cd", "Te", "Cd", "Zn", "Te", "Zn", "Te", "Te", "Cd", "Te", "Cd", "Zn", "Te", "Zn", "Te", "Te", "Cd", "Te", "Cd", "Zn", "Te", "Zn", "Te", "Te", "Cd", "Te", "Cd", "Zn", "Zn", "Te", "Te", "Te", "Te", "Sr", "Sr", "Zn", "Sr", "Te", "Te", "Cd", "Cd", "Sr", "Sr", "Sr", "Sr", "Te", "Sr", "Sr", "Sr", "Sr"], "cartesian_positions_angstrom": [[1.9, 8.445, -17.724], [-2.563, 8.457, -17.798], [-0.35, 8.431, -15.282], [-0.222, 2.056, -15.177], [-0.104, 11.635, -15.249], [-0.182, 5.23, -15.227], [1.763, 8.413, -13.209], [2.116, 5.278, -12.817], [-2.382, 5.159, -12.728], [-2.343, 8.412, -12.545], [-0.776, 1.882, -11.489], [0.434, 8.23, -10.535], [-0.104, 11.418, -10.124], [-0.257, 5.006, -10.048], [2.002, 3.474, -9.755], [-4.544, 6.368, -7.818], [-2.234, 7.832, -7.833], [0.121, 6.379, -7.751], [2.273, 7.94, -7.871], [0.0, 11.288, -5.585], [2.234, 3.188, -5.585], [0.0, 4.912, -5.585], [2.234, 9.564, -5.585], [-4.468, 6.376, -3.351], [-2.234, 7.841, -3.351], [0.0, 6.376, -3.351], [2.234, 7.841, -3.351], [0.0, 11.288, -1.117], [2.234, 3.188, -1.117], [0.0, 4.912, -1.117], [2.234, 9.564, -1.117], [-4.468, 6.376, 1.117], [-2.234, 7.841, 1.117], [0.0, 6.376, 1.117], [2.234, 7.841, 1.117], [0.0, 11.288, 3.351], [2.234, 3.188, 3.351], [0.0, 4.912, 3.351], [2.234, 9.564, 3.351], [-4.468, 6.376, 5.585], [-2.234, 7.841, 5.585], [0.0, 6.376, 5.585], [2.234, 7.841, 5.585], [0.019, 11.248, 7.769], [2.236, 3.177, 7.835], [-0.017, 4.87, 7.763], [2.235, 9.502, 7.871], [-0.065, 6.267, 9.975], [-4.402, 6.258, 9.99], [2.234, 7.786, 10.079], [-2.236, 7.923, 10.099], [-0.137, 5.245, 12.432], [0.163, 11.622, 12.455], [0.062, 8.453, 12.561], [-0.08, 2.076, 12.561], [-2.201, 5.545, 14.385], [2.231, 5.141, 14.706], [-2.248, 8.34, 14.814], [2.226, 8.368, 15.091], [0.784, 10.936, 16.594], [-0.768, 4.557, 16.608], [0.141, 1.291, 17.245], [-0.173, 7.668, 17.228], [-2.265, 4.523, 19.792], [2.212, 4.364, 19.178], [2.203, 7.585, 19.494], [-0.165, 7.7, 21.716], [0.08, 1.316, 21.728], [-2.122, 4.448, 24.285], [2.361, 4.459, 24.172]]}}, {"contact_face": "(100)", "contact_strains_percent": [3.6, -1.5], "area_angstrom2": 114.0, "formula": "Cd24Sr31Te55Zn25", "electron_barrier_eV": 0.35, "hole_barrier_eV": 1.12, "interface_energy_J_per_m2": -3.47, "rough_electron_barriers_at_the_semiconductors_upper_and_lower_faces_from_the_field_in_its_middle_eV": [0.21, 0.5], "depth_of_the_deepest_atom_whose_bonding_differs_from_the_bulks_angstrom": 4.5, "k_mesh": [4, 2, 1], "largest_force_eV_per_angstrom": 0.04, "relaxation_settled": true, "thickest_mixed_layer_angstrom": 8.3, "contact_atoms": 31, "contact_atoms_over_3.6_angstrom_from_the_semiconductors": 0, "structure_from_the_learned_potential": {"lattice_angstrom": [[8.936, 0.0, 0.0], [0.0, 12.753, 0.0], [4.239, -5.718, 40.675]], "species": ["Te", "Te", "Te", "Te", "Te", "Te", "Zn", "Sr", "Zn", "Zn", "Zn", "Sr", "Te", "Sr", "Cd", "Te", "Sr", "Cd", "Cd", "Cd", "Sr", "Sr", "Te", "Te", "Te", "Cd", "Te", "Zn", "Te", "Zn", "Te", "Zn", "Te", "Zn", "Te", "Te", "Cd", "Te", "Cd", "Te", "Cd", "Te", "Cd", "Zn", "Te", "Zn", "Te", "Zn", "Te", "Zn", "Te", "Te", "Cd", "Te", "Cd", "Te", "Cd", "Te", "Cd", "Zn", "Te", "Zn", "Te", "Zn", "Te", "Zn", "Te", "Te", "Cd", "Te", "Cd", "Te", "Cd", "Te", "Cd", "Zn", "Te", "Zn", "Te", "Zn", "Te", "Zn", "Te", "Te", "Cd", "Te", "Cd", "Te", "Cd", "Te", "Cd", "Zn", "Sr", "Te", "Cd", "Te", "Zn", "Sr", "Sr", "Te", "Te", "Zn", "Sr", "Cd", "Sr", "Sr", "Sr", "Te", "Te", "Te", "Zn", "Zn", "Cd", "Sr", "Sr", "Sr", "Sr", "Sr", "Sr", "Te", "Te", "Te", "Te", "Sr", "Sr", "Sr", "Sr", "Sr", "Sr", "Sr", "Sr", "Sr", "Sr", "Sr", "Sr"], "cartesian_positions_angstrom": [[8.109, 1.42, -18.646], [8.348, 9.928, -17.919], [3.597, 1.636, -17.718], [8.045, 5.958, -16.724], [3.441, 10.299, -16.197], [3.49, 5.606, -15.919], [7.796, -0.335, -14.141], [3.084, 2.526, -14.306], [-0.24, 2.136, -14.284], [5.703, 0.859, -13.895], [6.334, 3.08, -13.111], [8.691, 5.379, -13.272], [6.83, 8.274, -13.491], [4.462, 10.683, -13.046], [1.481, 0.19, -12.764], [2.103, 8.26, -12.394], [4.518, 6.07, -12.686], [1.488, 3.108, -11.236], [7.545, 1.03, -11.724], [6.729, 3.562, -10.395], [8.133, 8.662, -10.527], [4.236, 1.432, -10.589], [8.864, 5.322, -10.06], [0.26, 11.685, -10.24], [5.019, 11.092, -9.868], [2.529, 9.893, -9.868], [4.153, 4.71, -9.85], [0.08, 0.079, -7.787], [6.562, 7.871, -7.843], [-0.146, 6.481, -7.644], [6.756, 1.592, -7.975], [4.556, 0.031, -7.694], [2.143, 7.92, -7.87], [4.373, 6.341, -7.787], [2.29, 1.546, -7.944], [0.0, 11.288, -5.585], [6.702, 9.564, -5.585], [0.0, 4.912, -5.585], [6.702, 3.188, -5.585], [4.468, 11.288, -5.585], [2.234, 9.564, -5.585], [4.468, 4.912, -5.585], [2.234, 3.188, -5.585], [0.0, 0.0, -3.351], [6.702, 7.841, -3.351], [0.0, 6.376, -3.351], [6.702, 1.464, -3.351], [4.468, 0.0, -3.351], [2.234, 7.841, -3.351], [4.468, 6.376, -3.351], [2.234, 1.464, -3.351], [0.0, 11.288, -1.117], [6.702, 9.564, -1.117], [0.0, 4.912, -1.117], [6.702, 3.188, -1.117], [4.468, 11.288, -1.117], [2.234, 9.564, -1.117], [4.468, 4.912, -1.117], [2.234, 3.188, -1.117], [0.0, 0.0, 1.117], [6.702, 7.841, 1.117], [0.0, 6.376, 1.117], [6.702, 1.464, 1.117], [4.468, 0.0, 1.117], [2.234, 7.841, 1.117], [4.468, 6.376, 1.117], [2.234, 1.464, 1.117], [0.0, 11.288, 3.351], [6.702, 9.564, 3.351], [0.0, 4.912, 3.351], [6.702, 3.188, 3.351], [4.468, 11.288, 3.351], [2.234, 9.564, 3.351], [4.468, 4.912, 3.351], [2.234, 3.188, 3.351], [0.0, 0.0, 5.585], [6.702, 7.841, 5.585], [0.0, 6.376, 5.585], [6.702, 1.464, 5.585], [4.468, 0.0, 5.585], [2.234, 7.841, 5.585], [4.468, 6.376, 5.585], [2.234, 1.464, 5.585], [-0.002, 11.358, 7.876], [6.709, 9.474, 7.793], [0.127, 4.875, 7.828], [6.687, 3.357, 7.71], [4.493, 11.349, 7.872], [2.254, 9.552, 7.714], [4.287, 4.715, 7.522], [2.322, 2.719, 8.394], [-0.055, 6.876, 9.478], [6.709, 12.089, 10.226], [2.165, 8.066, 10.103], [0.259, 2.376, 10.818], [6.636, 7.934, 10.19], [2.79, 2.582, 11.24], [4.258, 5.58, 10.521], [2.293, 12.2, 10.214], [6.198, 2.577, 10.583], [4.55, 11.325, 12.672], [2.586, 4.0, 13.31], [1.167, 1.342, 14.009], [4.575, 1.855, 13.363], [2.309, 8.968, 13.154], [7.315, 4.223, 13.254], [6.747, 8.854, 13.329], [4.611, 6.199, 13.764], [0.033, 11.271, 12.49], [0.191, 6.737, 13.897], [7.029, 12.593, 13.934], [1.239, 4.562, 15.425], [6.795, 1.812, 15.554], [-0.249, 7.244, 17.022], [-0.337, 3.224, 17.899], [-0.558, 11.914, 17.045], [3.862, 7.382, 16.608], [4.1, 3.5, 16.408], [4.398, 12.052, 15.987], [1.876, 9.888, 16.323], [6.282, 9.477, 16.72], [5.851, 5.617, 18.585], [2.201, 1.046, 17.849], [6.91, 4.295, 21.356], [8.079, 12.839, 21.24], [6.366, 8.78, 19.989], [2.689, 5.743, 20.069], [3.606, 14.078, 20.833], [2.049, 10.126, 19.593], [5.212, 2.65, 25.27], [5.381, 10.752, 23.336], [5.325, 6.839, 24.293], [1.012, 2.348, 24.145], [1.495, 10.399, 24.363], [1.251, 6.524, 23.84]]}, "structure_relaxed_in_r2scan": {"lattice_angstrom": [[8.936, 0.0, 0.0], [0.0, 12.753, 0.0], [4.354, -5.75, 40.777]], "species": ["Te", "Te", "Te", "Te", "Te", "Te", "Zn", "Sr", "Zn", "Zn", "Zn", "Sr", "Te", "Sr", "Cd", "Te", "Sr", "Cd", "Cd", "Cd", "Sr", "Sr", "Te", "Te", "Te", "Cd", "Te", "Zn", "Te", "Zn", "Te", "Zn", "Te", "Zn", "Te", "Te", "Cd", "Te", "Cd", "Te", "Cd", "Te", "Cd", "Zn", "Te", "Zn", "Te", "Zn", "Te", "Zn", "Te", "Te", "Cd", "Te", "Cd", "Te", "Cd", "Te", "Cd", "Zn", "Te", "Zn", "Te", "Zn", "Te", "Zn", "Te", "Te", "Cd", "Te", "Cd", "Te", "Cd", "Te", "Cd", "Zn", "Te", "Zn", "Te", "Zn", "Te", "Zn", "Te", "Te", "Cd", "Te", "Cd", "Te", "Cd", "Te", "Cd", "Zn", "Sr", "Te", "Cd", "Te", "Zn", "Sr", "Sr", "Te", "Te", "Zn", "Sr", "Cd", "Sr", "Sr", "Sr", "Te", "Te", "Te", "Zn", "Zn", "Cd", "Sr", "Sr", "Sr", "Sr", "Sr", "Sr", "Te", "Te", "Te", "Te", "Sr", "Sr", "Sr", "Sr", "Sr", "Sr", "Sr", "Sr", "Sr", "Sr", "Sr", "Sr"], "cartesian_positions_angstrom": [[8.125, 1.368, -18.834], [8.305, 9.898, -18.059], [3.555, 1.664, -17.783], [8.068, 6.015, -16.764], [3.405, 10.308, -16.262], [3.417, 5.58, -15.939], [7.798, -0.313, -14.247], [3.001, 2.387, -14.318], [-0.373, 2.158, -14.572], [5.733, 0.868, -14.02], [6.336, 3.114, -13.177], [8.696, 5.315, -13.339], [6.754, 8.21, -13.534], [4.489, 10.717, -13.067], [1.455, -0.018, -12.753], [2.106, 8.296, -12.425], [4.446, 5.999, -12.716], [1.546, 3.13, -11.256], [7.673, 1.108, -11.885], [6.886, 3.472, -10.411], [8.102, 8.602, -10.583], [4.308, 1.452, -10.661], [8.936, 5.347, -10.069], [0.124, 11.64, -10.16], [4.962, 11.098, -9.849], [2.45, 9.947, -9.904], [4.315, 4.706, -9.837], [0.07, 0.1, -7.77], [6.593, 7.885, -7.829], [-0.112, 6.503, -7.648], [6.746, 1.581, -7.913], [4.524, 0.039, -7.696], [2.177, 7.934, -7.875], [4.417, 6.349, -7.806], [2.285, 1.565, -7.96], [0.0, 11.288, -5.585], [6.702, 9.564, -5.585], [0.0, 4.912, -5.585], [6.702, 3.188, -5.585], [4.468, 11.288, -5.585], [2.234, 9.564, -5.585], [4.468, 4.912, -5.585], [2.234, 3.188, -5.585], [0.0, 0.0, -3.351], [6.702, 7.841, -3.351], [0.0, 6.376, -3.351], [6.702, 1.464, -3.351], [4.468, 0.0, -3.351], [2.234, 7.841, -3.351], [4.468, 6.376, -3.351], [2.234, 1.464, -3.351], [0.0, 11.288, -1.117], [6.702, 9.564, -1.117], [0.0, 4.912, -1.117], [6.702, 3.188, -1.117], [4.468, 11.288, -1.117], [2.234, 9.564, -1.117], [4.468, 4.912, -1.117], [2.234, 3.188, -1.117], [0.0, 0.0, 1.117], [6.702, 7.841, 1.117], [0.0, 6.376, 1.117], [6.702, 1.464, 1.117], [4.468, 0.0, 1.117], [2.234, 7.841, 1.117], [4.468, 6.376, 1.117], [2.234, 1.464, 1.117], [0.0, 11.288, 3.351], [6.702, 9.564, 3.351], [0.0, 4.912, 3.351], [6.702, 3.188, 3.351], [4.468, 11.288, 3.351], [2.234, 9.564, 3.351], [4.468, 4.912, 3.351], [2.234, 3.188, 3.351], [0.0, 0.0, 5.585], [6.702, 7.841, 5.585], [0.0, 6.376, 5.585], [6.702, 1.464, 5.585], [4.468, 0.0, 5.585], [2.234, 7.841, 5.585], [4.468, 6.376, 5.585], [2.234, 1.464, 5.585], [0.0, 11.35, 7.872], [6.708, 9.478, 7.804], [0.141, 4.859, 7.807], [6.67, 3.402, 7.707], [4.508, 11.352, 7.875], [2.269, 9.57, 7.721], [4.244, 4.687, 7.477], [2.33, 2.648, 8.442], [-0.056, 6.856, 9.466], [6.747, 12.135, 10.267], [2.149, 8.073, 10.096], [0.296, 2.376, 10.954], [6.641, 7.922, 10.181], [2.848, 2.594, 11.211], [4.242, 5.567, 10.488], [2.308, 12.214, 10.286], [6.221, 2.608, 10.572], [4.581, 11.257, 12.679], [2.308, 4.066, 13.135], [1.177, 1.291, 14.124], [4.522, 1.714, 13.262], [2.308, 8.932, 13.177], [7.328, 4.155, 13.244], [6.762, 8.817, 13.335], [4.586, 6.161, 13.787], [0.036, 11.246, 12.53], [0.177, 6.696, 13.885], [7.042, 12.641, 13.919], [1.196, 4.551, 15.413], [6.773, 1.791, 15.559], [-0.19, 7.225, 17.037], [-0.391, 3.254, 17.901], [-0.542, 11.905, 17.165], [3.894, 7.4, 16.656], [4.102, 3.564, 16.232], [4.438, 12.042, 16.026], [1.912, 9.896, 16.347], [6.339, 9.445, 16.686], [5.79, 5.54, 18.586], [2.187, 1.176, 17.61], [6.947, 4.314, 21.392], [7.978, 12.777, 21.284], [6.434, 8.811, 19.998], [2.627, 5.677, 20.046], [3.472, 13.904, 20.771], [1.944, 9.987, 19.674], [5.162, 2.771, 25.417], [5.406, 10.668, 23.446], [5.353, 6.804, 24.263], [1.047, 2.275, 24.178], [1.526, 10.459, 24.447], [1.341, 6.532, 23.849]]}}], "notes_on_the_results": {"notes": ["in cells 1, 2 and 3 the two interfaces together are rich in the semiconductor's anions, as the search could choose among a face's endings and add atoms; a real contact with fewer to draw on could have another barrier", "in cells 1, 2 and 3 none of the contact's atoms is clear of the semiconductor's, so the Fermi level is the reacted layer's, which needn't be a metal", "at electron barriers under 0.16 eV the Fermi level is inside r²SCAN's own conduction band, whose electrons may hold the barrier up", "in all of its cells the two crystals have mixed, so the interface isn't abrupt: the barrier there is that of the mixed layer found, and not of the contact's own crystal and face, and the interface energy includes the heat of that reaction, as far as this thin cell and short search let it go", "the search could add or remove atoms at the chemical potentials given, as if from a reservoir, and the interface energy includes what that gained; had the two crystals been their only source, with pure elements left over or the alloy's proportions shifted, the same cells would give −3.20 J/m², or less if those elements reacted in turn", "in cell 3 the thin contact has sheared, changed its structure or lost its order, as most atoms in its middle have left its crystal's sites, and the interface energy includes what that gained"]}, "run_times": ["structure search with the learned potential PET-MAD, 3 runs (70 to 135 atoms): 287 to 414 s each on 16 vCPUs (Intel Xeon).", "r²SCAN relaxation in our DFT code, 3 runs (70 to 135 atoms): 91 to 395 s each on 16 vCPUs (AMD EPYC).", "r²SCAN single point in our DFT code (102 atoms): 578 s on 16 vCPUs (AMD EPYC).", "r²SCAN single point in our DFT code (70 atoms): 115 s on 16 vCPUs (AMD EPYC).", "r²SCAN single point in our DFT code (135 atoms): 177 s on 60 vCPUs (AMD EPYC)."]}